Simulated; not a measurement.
{"formula": "Ca3Ag9In2", "space_group": "Immm", "property": "relaxed structure and formation energy", "method": {"name": "r²SCAN", "program": "dft", "known_error": "On alloys and other crystals with few anions or none in our tests, it missed measured formation enthalpies by 0.05 eV per atom and volumes by 1.5% on average. Its competing phases and elements may have used any of our builds. Put on one zero, their energies agreed within 0.13 meV per atom in nine of ten, but about one magnetic run in fifty ended in another state."}, "notes": ["A learned potential took the relaxation's first steps, and DFT finished it. No distortion of lower symmetry was looked for, except any that an order of spins or orbitals brings, so the crystal may be unstable against one.", "The hull is built from a list of measured and predicted phases of these elements, in the same method. Most of those were relaxed by a learned potential and then loosely by DFT, which in a few left the potential's cell as it was.", "In our tests the cohesive energies of 22 transition metals missed by 0.4 eV per atom on average, and a compound carries its elements' errors in proportion.", "The states at the Fermi level are averaged over about 0.1 eV.", "A label such as Ca1 counts that element's sites, in the structure's order.", "The formation energy is relative to fcc Ca, fcc Ag and tetragonal In.", "Our list of phases has no other structure of this formula, so none was compared."], "structure": {"cell": {"a": 4.68, "b": 9.58, "c": 13.769}, "sites": [["Ca", "2a", 0, 0, 0], ["Ca", "4i", 0, 0, 0.2926], ["Ag", "2d", 0.5, 0, 0.5], ["Ag", "8l", 0, 0.2842, 0.1334], ["Ag", "8l", 0, 0.3582, 0.3313], ["In", "4h", 0, 0.1909, 0.5]], "relaxed_in": "r²SCAN", "before_relaxation": {"source": "a calculated one from the Alexandria database", "space_group": "Immm", "cell": {"a": 4.695, "b": 9.78, "c": 13.866}, "sites": [["Ca", "2a", 0, 0, 0], ["Ca", "4i", 0, 0, 0.2945], ["Ag", "2d", 0.5, 0, 0.5], ["Ag", "8l", 0, 0.2843, 0.1327], ["Ag", "8l", 0, 0.3603, 0.331], ["In", "4h", 0, 0.1944, 0.5]]}}, "values": {"formation_energy_eV_per_atom": -0.225, "energy_above_hull_meV_per_atom": 43, "cohesive_energy_eV_per_atom": 2.86, "band_gap_eV": 0.0, "states_at_fermi_level_per_eV_per_atom": 0.38, "unenhanced_sommerfeld_coefficient_mJ_per_K2_per_mol_of_atoms": 0.9, "density_g_per_cm3": 7.11, "volume_Å3_per_atom": 22.05, "magnetic_order": "none", "dimensions_of_bonding": 3, "is_polar": false, "nearest_neighbours_Å": {"Ag–Ag": 2.72, "Ag–In": 2.82, "Ca–Ag": 3.2}, "neighbours": {"Ca1": "12 Ag (4 at 3.28 and 8 at 3.57 Å), 4 In at 3.77 Å and 2 Ca at 4.03 Å", "Ca2": "14 Ag at 3.20 to 3.69 Å, 2 In at 3.39 Å and 1 Ca at 4.03 Å", "Ag1": "4 Ag at 2.77 Å, 4 In at 2.97 Å and 4 Ca at 3.69 Å", "Ag2": "4 Ag (2 at 2.75, 1 at 2.77 and 1 at 2.81 Å), 2 In at 2.98 Å and 4 Ca (3 at 3.28 and 1 at 3.49 Å)", "Ag3": "4 Ag (1 at 2.72, 2 at 2.75 and 1 at 2.81 Å), 1 In at 2.82 Å and 5 Ca (2 at 3.20, 1 at 3.47 and 2 at 3.57 Å)", "In": "8 Ag (2 at 2.82, 2 at 2.97 and 4 at 2.98 Å), 4 Ca (2 at 3.39 and 2 at 3.77 Å) and 1 In at 3.66 Å"}, "lowest_mixture_of_other_formulas": [{"formula": "Ca2Ag7", "space_group": "Cmcm", "share_of_atoms": 0.643, "formation_energy_eV_per_atom": -0.218, "structure_is_from": "the Materials Project"}, {"formula": "CaIn2", "space_group": "P6_3/mmc", "share_of_atoms": 0.214, "formation_energy_eV_per_atom": -0.594, "structure_is_from": "the Materials Project"}, {"formula": "Ag", "share_of_atoms": 0.143}], "energy_above_that_mixture_meV_per_atom": 43}, "notes_on_the_results": {"notes": ["No lower state came from starting with parallel spins."]}, "run_times": {"relaxation_and_ground_state": ["The learned potential PET-MAD, first guess at the structure, which DFT may not use (14 atoms): 13 s on 4 vCPUs (AMD EPYC).", "r²SCAN single point, 2 runs (14 atoms): 15 s (135 k-points, light settings) and 17 s (45 k-points, spin-polarised) on 4 vCPUs (AMD EPYC).", "r²SCAN single point, 3 runs (14 atoms): from 7 s (135 k-points, spin-polarised, light settings) to 14 s (288 k-points) on 16 vCPUs (AMD EPYC), summing to 32 s.", "r²SCAN relaxation, 2 runs (14 atoms): 10 s (135 k-points, 5 steps) and 21 s (288 k-points, 4 steps) on 16 vCPUs (AMD EPYC).", "r²SCAN single point with band energies (14 atoms, 144 k-points, bands at 148 k-points): 19 s on 16 vCPUs (AMD EPYC).", "Together these used 25 vCPU-minutes."]}}